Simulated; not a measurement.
{"film": "amorphous In–Ga–Zn oxide (In:Ga:Zn = 1:4:1)", "defect": "one Cl in place of an O", "series": "Cl atoms in place of O in amorphous In–Ga–Zn oxide (In:Ga:Zn = 1:4:1), from site to site", "method": "Plane-wave PAW DFT in our DFT code, at the one k-point (¼, ¼, ¼) and at the film's own fixed lattice. r²SCAN found the structures, with the middle of a smooth cutoff at 330 eV in the searches and then at 540 eV. HSE06, DD-PBE0 and HISS are single points at those structures, at 510 eV. DD-PBE0 has 1/ε∞ = 0.294 of exact exchange, by the film's calculated ε∞, and HISS is a double range-separated hybrid. An even number of electrons was relaxed without spin, and then tested for a lower magnetic state in r²SCAN, but not in the hybrids. \"HSE06, relaxed\" is no single point, but has each structure converged again in HSE06. At each charge DFT relaxed starting structures about the site. Where a first round of those gave a form of the wanted sort, with an even number of electrons, a learned potential proposed more. The lowest form of that sort was taken, which needn't be the lowest in the cell. Where hops were searched, it then settled, step by step, into any lower minimum that it reaches with its charge kept, either over less than 0.2 eV or, if that minimum is no hop away, by a way no higher than its lowest hop. The film wasn't annealed about it. At +1 it's the ion Cl⁻ at the chosen O's site, or within 2.5 Å of it. At −1, r²SCAN searched for a form that traps two further electrons on metals, of which one lies within 4.2 Å of that site or of the ion. Where there is none, or the level (+1/−1) lies over the conduction edge, it's a shallow donor as far as this search shows, and any such trap is at most metastable. Its starts had the ion at or beside its site, so that form and level are for an ion that has had no time to diffuse away. Parting into a neutral vacancy and a distant ion is often lower, and is estimated apart, where both were calculated. That adds the vacancy's formation energy to that of the added ion that is its cell's lowest in r²SCAN, with no interaction or barrier. Charge 0 wasn't searched, since all three traps of one electron that we tested gave it to the band in a larger cell. A formation energy has the Fermi level at the same method's conduction edge, counts Cl from ½Cl₂ and O from ½O₂ at rest, and has Kumagai and Oba's correction for a charge's images. A level (q/q′) is the Fermi level at which those charges' lowest forms tie. Unless they say otherwise, levels are counted from the same method's conduction edge in the perfect cell, with its atoms at rest, so a positive one is in the band. The valence edge is that cell's highest filled level, and a level under it means that the holes would rather be in the band. Two charges' forms may lie at different places, and what is calculated from both then includes the energy of that move. The edges are from a 2×2×2 mesh through Γ. Electrons that spread over more than a quarter of the atoms are the band's, and give no value. Atoms' charges and spins, lengths and harmonic wavenumbers are r²SCAN's, the last with all but the defect's own atoms held. A free energy adds the ideal gases, those atoms' modes and an O₂'s spin states, less the chosen O's three modes for each O of the film that those atoms include or replace, and no other change in the film's vibrations or edges. To see whether the glass itself had relaxed, each of r²SCAN's forms was undone and relaxed, which can miss a gain. A form one hop away wasn't, and may include one. It's the end of a hop that was recorded, and others may end lower. In, Ga and Zn count as bonded to O, F or N within 2.65, 2.35 and 2.5 Å, and to Cl within 0.35 more. Two anions are bonded within 2.1 Å, or 2.3 with Cl. A metal's count of O leaves out an added O₂. Its bond to O is broken or made if it passes that length by 0.15 Å on both sides. Coordinates are in Å from the middle of the defect's anions, or from the O that has most of a lone hole, as are a form's distances to the chosen site and to other forms. The film's change leaves out any atom that is added or taken out, with its bonds.", "film's_making": "The film is modelled by 8 cubic, periodic and stoichiometric cells of 174 atoms, with no surface and no hydrogen of their own. A learned potential cooled each from a melt, at 10 K/ps from 1,900 to 700 K, at no pressure. r²SCAN relaxed the cells to zero pressure, though a cube keeps a shear stress of about 1 GPa, and aged them: it put a vacancy (neutral, and +2) or a proton at each O, or a hydride beside each metal atom, relaxed, undid that and relaxed again, and kept any form that was over 0.04 eV lower with no O–O or metal–metal bond. A wider search can still find lower ones. A sputtered or ALD film isn't made so, and its structure may differ.", "known_errors": "At 30 sites of ten such defects in three compositions, r²SCAN's search was repeated with up to twice the starts and other random shakes. Of their 55 forms, 51 kept their energy within 0.05 eV. The other four differed by 0.3 to 0.5 eV (20 to 35% of r²SCAN's mean gap), two each way, so a search can miss a lower form. The two that fell were among the five traps beside F or Cl, so the level (+1/−1) may well be too high, there by 0.15 eV. In cells four times as large, relaxed again in r²SCAN at the lower cutoff and with no new search, 55 formation energies moved by 0.13 eV, and 39 levels by 0.12 (root mean squares; both about 9% of that gap). Those of charged added O, of two holes and of two trapped electrons moved by up to 0.5. At the same structures, 16 r²SCAN levels differed in VASP by 0.04 eV, and 47 formation energies by 0.08 (root mean squares; 3 and 6% of that gap). At 15 sites this defect's formation energy at +1 was higher there, by 0.13 eV (9%) on average, for a reason that we haven't traced. From each method's conduction edge, 27 two-electron levels of added O, and of N, F or Cl in an O's place, lay on average 0.60 eV higher in r²SCAN than in the RPA with G₀W₀'s edge, and 0.42 higher in HSE06 (20 and 14% of G₀W₀'s gap). DD-PBE0's and HISS's differed from the RPA's by 2 and 4% of it (root mean squares).", "lab_check": "No energy or level of this defect in an amorphous film was compared with a measurement, so those and their trends with composition are unchecked. In crystals, the enthalpies of making ZnCl₂, GaCl₃ and InCl₃ from their metals' oxides and Cl₂, with O₂ given off, were compared with measured ones, at 298 K and with r²SCAN's harmonic modes. HSE06's were 0.06 eV off for each Cl (a root mean square; 25% of these small enthalpies), within our bar of 0.2 eV, r²SCAN's 28%, DD-PBE0's 24% and HISS's 9%. HSE06's changes between metals were off by 12% of the measured changes, within our bar of 50%. None has dispersion, which would lower these open crystals, so errors may cancel there. HSE06's gap of amorphous InGaZnO₄ is 21% under measured ones, and DD-PBE0's and HISS's are 8 to 9% over.", "cell": {"atoms": "In12 Ga48 Zn12 O102", "side_Å": 12.82, "film's_density_g/cm³": 5.53}, "site": "cell 2, site 164 (Ga3), an O that was chosen at random, apart from its cell's others", "that_O_in_the_perfect_film": {"its_metals_(and_how_many_O_each_has)": "Ga at 1.83 Å (4 O), Ga at 1.92 Å (4 O), Ga at 2.15 Å (5 O)", "Bader_charge_e": -1.33, "electron's_potential_energy_over_the_mean_at_O_eV": -0.16, "atoms_within_3.5_Å_of_it_xyz": "O 0.00 0.00 0.00; Ga -0.10 -1.56 -0.95; Ga -1.62 0.24 1.01; Ga 1.09 1.15 1.45; O -0.65 1.32 2.14; Ga 1.90 -1.63 1.32; O 0.61 -2.77 0.39; O 2.74 0.16 0.94; O -2.47 -1.42 1.13; O -1.77 -1.96 -1.55; O 1.59 2.59 0.42; O -2.88 1.07 -0.07; O 1.03 -0.82 2.79; Ga -2.03 2.08 -1.32; O -1.12 1.39 -2.72; Zn 0.79 1.21 -2.97; O 1.00 -2.33 -2.22; O -1.12 3.23 -0.24; O 2.42 0.10 -2.45"}, "cell's_gap_eV": {"r²SCAN": 1.83, "HSE06": 2.99, "DD-PBE0": 4.13, "HISS": 3.94, "HSE06, relaxed": 3.02}, "calculated_static_permittivity_in_the_correction": 11.9, "charges": [{"charge": "+1", "starting_structures": "25", "it_is": "a chloride ion", "its_anions": [{"atom": "Cl", "its_metals_(and_how_many_O_each_has)": "Ga at 2.19 Å (3 O), Ga at 2.58 Å (5 O), Zn at 2.67 Å (4 O)", "Bader_charge_e": -0.64}], "from_the_chosen_site_Å": 0.62, "film's_change": {"furthest_move": "Ga by 1.07 Å", "move_over_0.5_Å": "1 Ga", "bonds_made": "1 Ga–O and 1 Zn–O"}, "atoms_within_3.5_Å_xyz": "Cl 0.00 0.00 0.00; Ga -0.32 -2.11 -0.52; Ga 0.85 0.88 2.27; Zn 0.56 0.86 -2.47; O 1.35 2.26 1.12; O -1.41 1.10 -2.29; Ga -2.26 1.70 -0.80; O 2.28 -0.28 -1.97; O -0.95 1.08 2.70; O 2.70 -0.16 1.45; Ga 1.76 -1.89 1.79; O 0.34 -2.99 0.97; O -1.34 2.93 0.20; O -2.01 -2.33 -1.07; O -3.15 0.80 0.51; Ga 3.31 -0.33 -0.37; O 0.82 -2.80 -1.76; Ga -2.57 0.25 2.22; Zn 0.45 3.38 -0.19; O 0.88 -0.95 3.19", "its_own_atoms'_wavenumbers_cm⁻¹": [329, 210, 153], "formation_energy_eV": {"r²SCAN": 1.86, "HSE06": 2.3, "DD-PBE0": 2.79, "HISS": 2.9, "HSE06, relaxed": 2.32}, "of_which_the_images'_correction_in_r²SCAN_eV": 0.08, "to_add_for_a_free_energy_eV": {"against": "1 bar of Cl₂ and 0.2 bar of O₂", "100 °C": -0.03, "250 °C": -0.05}}, {"charge": "−1", "starting_structures": "49, of which 35 shared their charge with a band, or had no bond to hold it", "it_is": "a chloride ion, with two electrons trapped near it", "its_anions": [{"atom": "Cl", "its_metals_(and_how_many_O_each_has)": "Ga at 2.44 Å (5 O), Ga at 2.46 Å (2 O), Ga at 2.55 Å (5 O)", "Bader_charge_e": -0.68}], "trapped_electrons": {"of_the_highest_filled_level": "Ga with 2 O has 24% (and gains 0.73 e), Zn with 4 O has 11% (and gains 0.19 e)", "closest_of_those_metals": "Ga–Zn at 2.44 Å, against 3.54 in the perfect film"}, "from_the_chosen_site_Å": 0.32, "film's_change": {"furthest_move": "Ga by 1.49 Å", "move_over_0.5_Å": "2 Ga and 1 O", "bonds_broken": "1 Ga–O", "bonds_made": "1 Ga–O and 1 Zn–O"}, "atoms_within_3.5_Å_xyz": "Cl 0.00 0.00 0.00; Ga 0.96 1.47 1.70; Ga -0.49 -0.65 -2.32; Ga 1.80 -1.30 1.25; O -0.84 1.72 2.22; O 0.98 -0.41 2.75; O 2.76 0.53 1.01; Ga -2.40 0.84 1.69; O -2.01 -1.57 -1.79; O 0.93 -2.93 0.57; O -2.72 -0.99 1.21; O 1.42 2.85 0.54; O 0.75 -2.16 -2.37; O 2.87 -1.60 -0.32; Zn 0.63 1.40 -2.99; O -3.07 1.40 0.02; O 2.43 0.39 -2.44", "its_own_atoms'_wavenumbers_cm⁻¹": [261, 171, 134], "trapped_electrons'_Kohn–Sham_level_from_the_conduction_edge_eV": {"r²SCAN": 0.25, "HSE06": -0.09, "DD-PBE0": -0.95, "HISS": -0.37, "HSE06, relaxed": -0.65}, "formation_energy_eV": {"r²SCAN": 3.38, "HSE06": 3.49, "DD-PBE0": 3.15, "HISS": 3.7, "HSE06, relaxed": 3.34}, "of_which_the_images'_correction_in_r²SCAN_eV": 0.11, "to_add_for_a_free_energy_eV": {"against": "1 bar of Cl₂ and 0.2 bar of O₂", "100 °C": -0.05}}], "between_the_charges'_forms_in_r²SCAN_Å": {"+1 and −1": 0.8}, "levels_from_the_conduction_edge_eV": {"(+1/−1)": {"r²SCAN": 0.76, "HSE06": 0.59, "DD-PBE0": 0.18, "HISS": 0.4, "HSE06, relaxed": 0.51}}, "stablest_of_these_charges_at_the_conduction_edge,_before_any_hop": {"r²SCAN": "+1", "HSE06": "+1", "DD-PBE0": "+1", "HISS": "+1", "HSE06, relaxed": "+1"}, "those_methods_agree_on_it": true, "formation_energy_of_this_site's_bare_vacancy,_before_any_settling_elsewhere,_by_charge_eV": {"+2": {"r²SCAN": 3.93, "HSE06": 4.17, "DD-PBE0": 5.2, "HISS": 5.3, "HSE06, relaxed": 4.22}, "0": {"r²SCAN": 4.03, "HSE06": 3.86, "DD-PBE0": 3.94, "HISS": 4.22, "HSE06, relaxed": 3.86}}, "energy_of_filling_it_from_½Cl₂,_with_electrons_at_the_conduction_edge_eV": {"from charge 0 to +1": {"r²SCAN": -2.17, "HSE06": -1.56, "DD-PBE0": -1.15, "HISS": -1.32, "HSE06, relaxed": -1.53}, "from charge +2 to +1": {"r²SCAN": -2.07, "HSE06": -1.87, "DD-PBE0": -2.42, "HISS": -2.4, "HSE06, relaxed": -1.9}}, "if_it_parts_into_that_vacancy_and_a_distant_ion": {"added_ions_compared_in_this_cell": 1, "formation_energy_of_the_lowest_at_−1_eV": {"r²SCAN": -0.79, "HSE06": -0.68, "DD-PBE0": -1.24, "HISS": -1.28, "HSE06, relaxed": -0.71}, "its_sum_with_the_neutral_vacancy's_eV": {"r²SCAN": 3.24, "HSE06": 3.18, "DD-PBE0": 2.69, "HISS": 2.94, "HSE06, relaxed": 3.15}, "that_sum_over_the_searched_form_at_−1_eV": {"r²SCAN": -0.15, "HSE06": -0.31, "DD-PBE0": -0.45, "HISS": -0.77, "HSE06, relaxed": -0.2}, "level_(+1/−1)_with_that_sum,_from_the_conduction_edge_eV": {"r²SCAN": 0.69, "HSE06": 0.44, "DD-PBE0": -0.05, "HISS": 0.02, "HSE06, relaxed": 0.41}}, "notes": ["At charge −1, in r²SCAN and HSE06, the highest filled level lies over the conduction edge or within 0.3 eV of it, so in a larger cell the band may take its electrons.", "At charge −1, the film doesn't go back once the defect is undone, but in r²SCAN stays 0.14 eV over where it began.", "In r²SCAN, HSE06, DD-PBE0, HISS and relaxed HSE06 it's a shallow donor here, unless the ion can leave its site behind, and this form at −1 is at most metastable."], "note_on_the_runs": "A run of rough relaxations has up to four, with the time of all and the steps of the longest.", "run_times": ["rough r²SCAN relaxations of a search, in our DFT code, 37 runs (174 atoms): 111 to 4,721 s each on 4 vCPUs (AMD EPYC, Intel Xeon).", "relaxations with a learned potential, and not DFT (174 atoms): 7 s on one shared H100.", "r²SCAN relaxation and single point, in our DFT code, 4 runs (174 atoms): 178 to 343 s each on 8 vCPUs (AMD EPYC, Intel Xeon).", "single points in HSE06, DD-PBE0, HISS, with the search for lower states, in our DFT code, 3 runs (174 atoms): 40 to 42 s each on one H100.", "HSE06 relaxation and single point, in our DFT code, 3 runs (174 atoms): 23 to 28 s each on one H100.", "r²SCAN force constants by finite differences, in our DFT code, 3 runs (174 atoms): 255 to 1,185 s each on 8 vCPUs (AMD EPYC, Intel Xeon).", "the molecule Cl₂ in each method, with its modes, in our DFT code (2 atoms): 507 s on 8 vCPUs (Intel Xeon).", "the molecule O₂ in each method, in our DFT code (2 atoms): 68 s on one H200.", "rough r²SCAN relaxations of a search, in our DFT code (174 atoms): 54 s on 8 vCPUs (AMD EPYC).", "single points in r²SCAN, HSE06, DD-PBE0, HISS, with the search for lower states, in our DFT code (174 atoms): 160 s on one H100.", "single points in HSE06, with the search for lower states, in our DFT code (174 atoms): 41 s on one H100."]}